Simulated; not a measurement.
{"formula": "MgCr2F12", "space_group": "P-1", "property": "relaxed structure and formation energy", "method": {"name": "r²SCAN+U+rVV10 (U = 1 eV on Cr)", "program": "dft", "known_error": "On oxides and halides with a U in our tests, it missed measured formation enthalpies by 0.03 eV per atom and volumes by 2% on average; but in 131 F-rich crystals, r²SCAN+rVV10, mostly without a U, made every volume smaller than the measured one, by 6% on average. Its competing phases and elements may have used any of our builds. Put on one zero, their energies agreed within 0.13 meV per atom in nine of ten, but about one magnetic run in fifty ended in another state."}, "notes": ["DFT took every step of the relaxation. No distortion of lower symmetry was looked for, except any that an order of spins or orbitals brings, so the crystal may be unstable against one.", "The hull is built from a list of measured and predicted phases of these elements, in the same method. Most of those were relaxed by a learned potential and then loosely by DFT, which in a few left the potential's cell as it was.", "The energies of the metals with a U, and of O₂, F₂ and Cl₂, each have a shift that is fitted to measured formation enthalpies.", "In our tests on fluorides of Cr and Co, the method favoured the metal's higher valence by about 0.2 eV per metal atom, which bears on the energy above the hull.", "A label such as F1 counts that element's sites, in the structure's order.", "The formation energy is relative to hcp Mg, Cr's fitted energy and F₂'s fitted energy.", "In our tests on five chlorides and bromides, the gap in r²SCAN with a U was up to 1.5 eV too narrow. We have tested no fluoride, whose gap may be several eV too narrow.", "r²SCAN+U+rVV10 can choose the wrong magnetic order, or give one to a crystal that really has none."], "caution": "Some of these results are doubtful; see the notes after them.", "structure": {"cell": {"a": 4.777, "b": 4.816, "c": 8.798, "alpha": 89.82, "beta": 90.69, "gamma": 119.48}, "sites": [["Mg", "1a", 0, 0, 0], ["Cr", "2i", 0.3391, 0.6636, 0.2623], ["F", "2i", 0.0365, 0.6639, 0.361], ["F", "2i", 0.0452, 0.3469, 0.1343], ["F", "2i", 0.3133, 0.9494, 0.1316], ["F", "2i", 0.356, 0.3095, 0.8711], ["F", "2i", 0.3639, 0.0399, 0.6287], ["F", "2i", 0.3723, 0.3742, 0.3589]], "relaxed_in": "r²SCAN+U+rVV10 (U = 1 eV on Cr)", "before_relaxation": {"source": "a calculated one from the Alexandria database", "space_group": "P-1", "cell": {"a": 5.004, "b": 5.07, "c": 9.054, "alpha": 90.47, "beta": 91.64, "gamma": 119.38}, "sites": [["Mg", "1a", 0, 0, 0], ["Cr", "2i", 0.3511, 0.6723, 0.2551], ["F", "2i", 0.0523, 0.6523, 0.3559], ["F", "2i", 0.0717, 0.3532, 0.1288], ["F", "2i", 0.2963, 0.9333, 0.1292], ["F", "2i", 0.3493, 0.2841, 0.8758], ["F", "2i", 0.3682, 0.0301, 0.6343], ["F", "2i", 0.4077, 0.4066, 0.3508]]}}, "values": {"formation_energy_eV_per_atom": -2.602, "energy_above_hull_meV_per_atom": 0, "band_gap_eV": 0.73, "gap_is_direct": false, "least_direct_gap_eV": 0.74, "density_g_per_cm3": 3.36, "volume_Å3_per_atom": 11.74, "magnetic_order": "ferromagnetic", "kind_of_order_is_decided_in_this_method": false, "net_moment_μB_per_formula_unit": 2.0, "dimensions_of_bonding": 2, "is_polar": false, "nearest_neighbours_Å": {"Cr–F": 1.7, "Mg–F": 1.97}, "neighbours": {"Mg": "6 F (2 at 1.97, 2 at 1.98 and 2 at 1.99 Å) [MgF₆ octahedron]", "Cr": "6 F at 1.70 to 1.85 Å [CrF₆ octahedron, angles 84 to 99°]", "F1, F5 and F6": "1 Cr at 1.70 to 1.72 Å", "F2, F3 and F4": "1 Cr at 1.84 to 1.85 Å and 1 Mg at 1.97 to 1.99 Å"}, "shortest_distances_of_other_pairs_Å": {"Mg–Cr": 3.61}, "lowest_mixture_of_other_formulas": [{"formula": "CrF5", "space_group": "Pbcm", "share_of_atoms": 0.8, "formation_energy_eV_per_atom": -2.287, "structure_is_from": "the Materials Project"}, {"formula": "MgF2", "space_group": "P4_2/mnm", "share_of_atoms": 0.2, "formation_energy_eV_per_atom": -3.853, "structure_is_from": "the Materials Project"}], "energy_above_that_mixture_meV_per_atom": -2}, "notes_on_the_results": {"notes": ["The lowest orders that were compared lie within 1 meV per magnetic atom of each other, so in this method the crystal would order only below about 10 K, if at all, unless other pairs of spins couple more strongly.", "Through its 6 F, Mg shares corners with 6 Cr. Through its 6 F, Cr shares corners with 3 Mg.", "The strongest bonds, judged by their lengths, form layers, and the shortest contact between those is F–F at 2.74 Å.", "The magnetic order is undecided, since the lowest states are too close to rank with confidence.", "Occupations of the d shells' natural orbitals, out of 1 for each spin, with U = 1 eV on Cr: Cr, majority 0.96, 0.40 × 2, 0.35, 0.33 and minority 0.35 × 2, 0.28, 0.27, 0.21.", "The electrons with a U may settle in several states, and this is the lowest that a search found in this cell.", "The band gap is indirect, from a point near k = (0.21, 0.22, −0.33) to the zone-boundary point k = (0.5, 0, −0.5). Both edges of the gap belong to the majority spin. The least direct gap within one spin lies at the zone-boundary point k = (0.5, 0, −0.5). Here k is in the reciprocal axes of the conventional cell."]}, "run_times": {"relaxation_and_ground_state": ["The learned potential PET-OMat, first guess at the structure, which DFT may not use (15 atoms): 13 s on 4 vCPUs (Intel Xeon).", "r²SCAN+U+rVV10 single point, 47 runs: from 6 s (15 atoms, 108 k-points, light settings) to 36 s (15 atoms, 256 k-points, spin-polarised) on 16 vCPUs, summing to 12 min.", "r²SCAN+U+rVV10 single point, 4 runs (15 atoms, 32 k-points, spin-polarised, light settings): 11 to 13 s each on 4 vCPUs (AMD EPYC), summing to 48 s.", "r²SCAN+U+rVV10 search for the lowest filling of the orbitals, 4 runs (15 atoms, spin-polarised, light settings): from 19 s (18 k-points) to 3.9 min (12 k-points) on 4 vCPUs (AMD EPYC), summing to 8.0 min.", "r²SCAN+U+rVV10 relaxation, 8 runs (spin-polarised): from 22 s (15 atoms, 108 k-points, 2 steps) to 71 s (15 atoms, 96 k-points, 18 steps) on 16 vCPUs (AMD EPYC), summing to 5.3 min.", "r²SCAN+U+rVV10 single point with band energies, 2 runs (15 atoms, 256 k-points, spin-polarised): 25 s (bands at 38 k-points) and 36 s (bands at 380 k-points) on 16 vCPUs (AMD EPYC).", "Together these used 5.6 vCPU-hours."]}}